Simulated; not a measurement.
{"formula": "Pb5S2I6", "space_group": "C2/m", "property": "relaxed structure and ground state", "method": {"name": "OFR2", "program": "VASP 6.6.1", "in_general": "The crystal is relaxed with density functional theory in VASP, a plane-wave PAW code, using OFR2, a meta-GGA functional that takes the density's Laplacian in place of the orbitals' kinetic energy, with spin. DFT starts from a learned potential's guess (PET-MAD or PET-OMat) where that lies near the starting structure, and from the starting structure too where the guess goes far. A few collinear magnetic orders are tried wherever a moment survives, and the relaxation keeps the starting symmetry unless such an order lowers it. All this is at 0 K, for perfectly ordered crystals, without zero-point energy, spin–orbit coupling, a Hubbard U or long-range dispersion forces. VASP gives the energies, forces and stresses, and our own optimiser moves the atoms and the cell, with the stress corrected for the finite cutoff. In our tests 14 of 17 magnets with up to four atoms gave a result, for 4 to 38 core-hours each, and most larger ones hadn't after three hours on 16 CPUs. Its stress missed its energy's slope by enough to move the volumes of elemental H, Mn and Fe by 4 to 5%, and its forces on Zr were noisy by up to 0.08 eV/Å. Two elements that it doesn't take here converged in it to energies that seem too low by over 0.1 eV per atom, and a compound could do the same.", "caveats": ["Spin–orbit coupling, which is left out, may narrow this gap. In our tests on 186 insulators with lead, pooled over methods from PBE and r²SCAN to hybrids and G₀W₀, it took 0.3 eV off the gap in the median, and up to 1.4.", "In our tests this functional took one or more elements, which it isn't run on, to energies that seem too low by over 0.1 eV per atom. A compound could do the same."]}, "values": {"volume_Å3_per_atom": 35.4, "density_g_per_cm3": 6.72, "formation_energy_eV_per_atom": -0.661, "band_gap_eV": 1.91, "least_direct_gap_eV": 1.91, "magnetic_order": "none"}, "structure": {"cell": {"a": 14.39, "b": 4.42, "c": 14.624, "beta": 98.23}, "sites": [["Pb", "2a", 0, 0, 0], ["Pb", "4i", 0.1272, 0, 0.464], ["Pb", "4i", 0.2143, 0, 0.7602], ["S", "4i", 0.2811, 0, 0.5957], ["I", "4i", 0.1223, 0, 0.2021], ["I", "4i", 0.3652, 0, 0.0667], ["I", "4i", 0.4266, 0, 0.3573]], "relaxed_in": "OFR2", "starting_structure": "a measured one from the Crystallography Open Database", "before_relaxation": {"space_group": "C2/m", "cell": {"a": 14.338, "b": 4.437, "c": 14.552, "beta": 98.04}, "sites": [["Pb", "2a", 0, 0, 0], ["Pb", "4i", 0.1266, 0, 0.4633], ["Pb", "4i", 0.2164, 0, 0.7606], ["S", "4i", 0.2803, 0, 0.5943], ["I", "4i", 0.1185, 0, 0.2043], ["I", "4i", 0.3637, 0, 0.064], ["I", "4i", 0.4266, 0, 0.3565]]}}, "measured": ["Measured at an unlisted temperature: a = 14.338 Å, b = 4.437 Å, c = 14.552 Å and β = 98.04° (Zeitschrift für Naturforschung B 25, 223, 1970; COD 7222854). The relaxed volume is 0.4% larger. In the measured cell, the relaxed fractional coordinates put every atom within 0.07 Å of its measured place."], "notes_on_the_results": {"notes": ["Relaxed Pb₅S₂I₆: space group C2/m, 13 atoms in the primitive cell, 35.40 Å³ per atom, 6.72 g/cm³", "Neighbours: Pb1 has 6 I (4 at 3.18 and 2 at 3.22 Å) [PbI₆ octahedron]. Pb2 has 3 S (1 at 2.72 and 2 at 2.78 Å) and 5 I (2 at 3.59, 2 at 3.79 and 1 at 3.82 Å). Pb3 has 1 S at 2.72 Å and 6 I (2 at 3.22, 2 at 3.31 and 2 at 3.66 Å). S has 4 Pb (2 at 2.72 and 2 at 2.78 Å). I1 has 4 Pb (3 at 3.22 and 1 at 3.82 Å). I2 has 4 Pb (2 at 3.18 and 2 at 3.66 Å, the nearest two 88° apart). I3 has 6 Pb (2 at 3.31, 2 at 3.59 and 2 at 3.79 Å). The shortest Pb–Pb distance is 3.95 Å.", "Formation energy: −0.661 eV per atom, from fcc Pb (space group Fm-3m), orthorhombic S₈ (space group Fddd) and solid I₂ (space group Cmce).", "Magnetism: no moments survive from a start with parallel spins.", "Band gap (OFR2): 1.91 eV, direct, at the zone-boundary point k = (1, 0, 0). Spin–orbit coupling, which is left out, may narrow this gap. In our tests on 186 insulators with lead, pooled over methods from PBE and r²SCAN to hybrids and G₀W₀, it took 0.3 eV off the gap in the median, and up to 1.4. Here k is in the reciprocal axes of the conventional cell."]}, "run_times": {"this_calculation": ["VASP, OFR2 single point (13 atoms, 15 k-points, spin-polarised, light settings): 4.6 min on 4 vCPUs (Intel Xeon).", "The learned potential PET-OMat, finite-difference Hessian to precondition DFT's relaxation, 2 runs (13 atoms): 9 to 10 s each on 4 vCPUs (AMD EPYC).", "VASP, OFR2 relaxation, 2 runs (13 atoms): 7.5 min (48 k-points, 3 steps) and 17 min (15 k-points, 5 steps) on 16 vCPUs.", "VASP, OFR2 single point with band energies (13 atoms, 24 k-points, bands at 73 k-points): 4.6 min on 16 vCPUs (Intel Xeon).", "Together these used 8.2 vCPU-hours."]}}